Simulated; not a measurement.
{"material": "amorphous B₀.₇Sr₀.₃O₁.₃₅ on GaN", "family": "amorphous insulators on GaN and silicon carbide", "design": {"channel": "GaN", "host": "B", "guest": "Sr", "share": 0.3, "nitrogen": 0}, "what": "one cell of amorphous B₀.₇Sr₀.₃O₁.₃₅", "formula": "Sr16B36O70", "method": "Quenched from the melt with the learned potential PET-MAD, which also gave the vibrations, and relaxed with its cell in r²SCAN (our DFT code). The gap with vibrations is from one snapshot, so its difference from the gap at rest is noisy. A gap is at Γ. It passes over one filled level for every 20 anions, and up to as many empty ones that are spread over fewer than ten atoms. The optical permittivity is from r²SCAN in VASP.", "check_against_measurements": {"summary": "Barriers for holes were compared with 18 photoemission values from three groups, mostly of simple oxides on GaN. A change of insulator within one group's values was 0.63 eV off, against 1.03 eV for predicting no change, but among the metal oxides alone it was hardly better than predicting no change. Barriers for electrons failed the same check (1.6 eV off, no better than no change), and oxynitrides, the interface's own dipole and the other properties are unchecked.", "properties": {"barrier for holes": {"bar": "missed, with an error in a change of 0.63 eV, where 0.5 was allowed and predicting no change gives 1.03", "least_change_taken_as_resolved": "0.65 eV"}}, "failed": {"barrier for electrons": "an error in a change of 1.63 eV, against a bar of 0.50 and 1.60 for predicting no change"}}, "known_limit": "Against 12 measured cases on GaN and SiC, ten of this method's conduction edges were within about 0.8 eV, as often high as low. MgO's was about 3 eV too low, and that of an oxide of Al and Ti 1.5 eV too high. So a change in the barrier for electrons between insulators was no better than predicting none.", "caveats": ["By our own rule, a cell is partly crystallised if its cations' strongest Bragg peak is over half a perfect crystal's. Glassy ones have 0.15 to 0.4 of it, and some lie between.", "The hybrid's gaps of these glasses can miss those of real films by about 2 eV either way. Silica's is 9.9 eV against a measured 8.9 (Afanas'ev and Stesmans, 2000), and MgO's barriers on GaN are 2.3 eV for holes and 0.1 for electrons, against a measured 1.2 and 2.8 (Supardan and colleagues, 2019)."], "quench_ps": 14.7, "partly_crystallised": false, "density_g_cm3": 2.564, "optical_permittivity_zz": 2.253, "gap_ev": {"r2scan": 4.506, "hse06": 5.522, "dielectric_dependent_pbe0": 8.096, "dielectric_dependent_pbe0_with_vibrations": 7.481}, "cations": {"B": {"anions_around": 2.889, "median_bond_angstrom": 1.377}, "Sr": {"anions_around": 6.562, "median_bond_angstrom": 2.573}}, "largest_force_left_ev_angstrom": 0.053, "structure_from_learned_potential": {"lattice_angstrom": [[12.416, 0.0, 0.0], [0.0, 12.416, 0.0], [0.0, 0.0, 12.416]], "sites_fractional": [["B", 0.2112, 0.5638, 0.3199], ["B", 0.6191, 0.5766, 0.123], ["O", 0.1071, 0.3461, 0.5714], ["B", 0.6888, 0.3401, 0.3882], ["O", 0.669, 0.1144, 0.7716], ["O", 0.9629, 0.1383, 0.7484], ["O", 0.7897, 0.9035, 0.1718], ["B", 0.3255, 0.8599, 0.9549], ["Sr", 0.2291, 0.7998, 0.4496], ["O", 0.9143, 0.116, 0.4797], ["B", 0.6978, 0.9313, 0.4904], ["O", 0.3796, 0.1516, 0.8924], ["B", 0.2751, 0.0803, 0.1461], ["O", 0.7737, 0.2778, 0.7905], ["O", 0.7513, 0.6609, 0.311], ["O", 0.6169, 0.7922, 0.3271], ["B", 0.5704, 0.4182, 0.2559], ["Sr", 0.5502, 0.7381, 0.5597], ["O", 0.0967, 0.6757, 0.0658], ["B", 0.4445, 0.238, 0.8823], ["O", 0.7121, 0.2217, 0.6201], ["O", 0.9555, 0.2976, 0.2749], ["O", 0.8523, 0.4068, 0.9844], ["O", 0.9065, 0.4429, 0.5041], ["Sr", 0.4745, 0.2053, 0.125], ["Sr", 0.0757, 0.5639, 0.5298], ["O", 0.0594, 0.776, 0.5425], ["O", 0.9426, 0.4976, 0.8415], ["B", 0.6792, 0.6326, 0.7345], ["O", 0.6088, 0.575, 0.6688], ["O", 0.7355, 0.1008, 0.9513], ["B", 0.6596, 0.068, 0.8773], ["B", 0.3535, 0.8837, 0.6489], ["Sr", 0.4323, 0.3392, 0.4605], ["O", 0.4494, 0.2772, 0.7711], ["B", 0.3662, 0.5995, 0.4176], ["O", 0.2579, 0.902, 0.6223], ["O", 0.3711, 0.0353, 0.186], ["B", 0.3381, 0.596, 0.6019], ["B", 0.176, 0.3047, 0.5106], ["O", 0.1631, 0.6636, 0.3141], ["O", 0.7803, 0.9865, 0.4444], ["O", 0.0684, 0.9675, 0.7681], ["B", 0.8858, 0.5023, 0.4196], ["O", 0.7049, 0.8737, 0.5831], ["B", 0.0329, 0.6386, 0.9901], ["O", 0.3254, 0.5582, 0.3228], ["B", 0.9099, 0.4881, 0.9485], ["O", 0.6512, 0.7569, 0.9501], ["O", 0.8951, 0.6164, 0.4235], ["O", 0.038, 0.5955, 0.7056], ["O", 0.2715, 0.1868, 0.1346], ["Sr", 0.6674, 0.4008, 0.9145], ["B", 0.966, 0.8299, 0.5497], ["O", 0.6516, 0.5738, 0.0186], ["B", 0.66, 0.7085, 0.2719], ["O", 0.691, 0.5994, 0.84], ["O", 0.5272, 0.1756, 0.5712], ["O", 0.0557, 0.1006, 0.2127], ["B", 0.6653, 0.6555, 0.9369], ["B", 0.7961, 0.6678, 0.4129], ["B", 0.3837, 0.9498, 0.2581], ["O", 0.0353, 0.0802, 0.0187], ["B", 0.5077, 0.5232, 0.6941], ["O", 0.2497, 0.6565, 0.6079], ["B", 0.8831, 0.8655, 0.1838], ["B", 0.7157, 0.1233, 0.0652], ["O", 0.3525, 0.5293, 0.5078], ["O", 0.884, 0.7886, 0.6112], ["Sr", 0.0135, 0.5554, 0.2048], ["O", 0.3026, 0.8968, 0.3006], ["O", 0.9775, 0.8328, 0.2016], ["O", 0.2707, 0.8868, 0.8731], ["O", 0.4072, 0.6972, 0.4339], ["O", 0.1933, 0.0134, 0.1077], ["O", 0.9464, 0.5703, 0.0184], ["O", 0.1497, 0.4742, 0.3283], ["O", 0.2447, 0.2642, 0.4472], ["O", 0.9581, 0.9316, 0.5038], ["O", 0.5124, 0.2824, 0.9534], ["Sr", 0.1327, 0.7745, 0.7339], ["B", 0.0832, 0.0689, 0.1141], ["O", 0.7276, 0.72, 0.693], ["Sr", 0.1959, 0.0899, 0.9083], ["Sr", 0.5906, 0.8964, 0.0619], ["Sr", 0.9124, 0.2719, 0.599], ["O", 0.7937, 0.1843, 0.1087], ["O", 0.1182, 0.2831, 0.9254], ["Sr", 0.4827, 0.068, 0.7318], ["Sr", 0.1459, 0.2805, 0.2567], ["O", 0.4523, 0.8754, 0.6693], ["O", 0.5032, 0.4667, 0.8016], ["O", 0.6277, 0.2924, 0.4648], ["O", 0.5839, 0.4813, 0.1643], ["O", 0.869, 0.4632, 0.3161], ["O", 0.6486, 0.4297, 0.3369], ["O", 0.6257, 0.0867, 0.1127], ["O", 0.117, 0.3991, 0.0916], ["O", 0.7436, 0.7112, 0.4965], ["B", 0.5664, 0.8879, 0.3456], ["B", 0.7733, 0.7738, 0.5998], ["O", 0.0469, 0.6568, 0.8811], ["O", 0.4939, 0.9283, 0.2749], ["Sr", 0.9043, 0.2173, 0.9449], ["O", 0.7852, 0.2952, 0.3591], ["B", 0.478, 0.3771, 0.7403], ["O", 0.5783, 0.0014, 0.8918], ["B", 0.7195, 0.2064, 0.7334], ["B", 0.0106, 0.0489, 0.7533], ["B", 0.8734, 0.3503, 0.3128], ["B", 0.1214, 0.3432, 0.0069], ["O", 0.4885, 0.4153, 0.6362], ["O", 0.3735, 0.8369, 0.0408], ["O", 0.4928, 0.3451, 0.2653], ["O", 0.6145, 0.6733, 0.1787], ["O", 0.4212, 0.5994, 0.6752], ["B", 0.0066, 0.5808, 0.8047], ["Sr", 0.1762, 0.8145, 0.1665], ["O", 0.5952, 0.9382, 0.44], ["B", 0.8864, 0.0137, 0.4841], ["B", 0.6208, 0.222, 0.5549], ["Sr", 0.8697, 0.1147, 0.2698]]}, "structure_after_r2scan": {"lattice_angstrom": [[12.442, -0.038, 0.153], [-0.038, 12.117, -0.096], [0.153, -0.096, 12.509]], "sites_fractional": [["B", 0.2174, 0.5426, 0.3296], ["B", 0.6234, 0.5857, 0.1216], ["O", 0.1069, 0.3526, 0.5924], ["B", 0.685, 0.3395, 0.3781], ["O", 0.6511, 0.1239, 0.7639], ["O", 0.9496, 0.1414, 0.755], ["O", 0.8377, 0.8931, 0.2324], ["B", 0.3147, 0.8469, 0.9374], ["Sr", 0.229, 0.8012, 0.4485], ["O", 0.9407, 0.1386, 0.4906], ["B", 0.7142, 0.9506, 0.4783], ["O", 0.3665, 0.1686, 0.899], ["B", 0.2761, 0.0618, 0.1488], ["O", 0.7659, 0.2848, 0.7807], ["O", 0.7535, 0.6604, 0.3128], ["O", 0.6153, 0.7905, 0.3426], ["B", 0.573, 0.4212, 0.2492], ["Sr", 0.5527, 0.7382, 0.5471], ["O", 0.123, 0.6573, 0.0556], ["B", 0.4366, 0.2526, 0.882], ["O", 0.7029, 0.2288, 0.6127], ["O", 0.9458, 0.2831, 0.2512], ["O", 0.8459, 0.4016, 0.9863], ["O", 0.9103, 0.4386, 0.4953], ["Sr", 0.462, 0.2124, 0.1157], ["Sr", 0.0728, 0.5626, 0.5334], ["O", 0.0576, 0.7755, 0.5389], ["O", 0.9307, 0.496, 0.8416], ["B", 0.6773, 0.6502, 0.7315], ["O", 0.6104, 0.5865, 0.6668], ["O", 0.7162, 0.1083, 0.9411], ["B", 0.64, 0.0775, 0.8681], ["B", 0.347, 0.8876, 0.6396], ["Sr", 0.4257, 0.3401, 0.4545], ["O", 0.4417, 0.2856, 0.7697], ["B", 0.3596, 0.583, 0.4313], ["O", 0.2518, 0.9111, 0.6204], ["O", 0.3783, 0.0122, 0.1647], ["B", 0.3323, 0.6031, 0.6139], ["B", 0.1727, 0.3057, 0.5295], ["O", 0.1866, 0.6499, 0.314], ["O", 0.804, 0.0097, 0.454], ["O", 0.0705, 0.9792, 0.7733], ["B", 0.8916, 0.4964, 0.4105], ["O", 0.7007, 0.8814, 0.5615], ["B", 0.0542, 0.6192, 0.986], ["O", 0.3297, 0.522, 0.3415], ["B", 0.9123, 0.4785, 0.9506], ["O", 0.6567, 0.7763, 0.9549], ["O", 0.9021, 0.6139, 0.4137], ["O", 0.0103, 0.6051, 0.7029], ["O", 0.2693, 0.1703, 0.1613], ["Sr", 0.6663, 0.4126, 0.9061], ["B", 0.9713, 0.842, 0.5444], ["O", 0.6537, 0.5876, 0.0159], ["B", 0.6633, 0.7108, 0.2787], ["O", 0.6868, 0.6177, 0.8367], ["O", 0.5184, 0.1815, 0.5656], ["O", 0.0533, 0.0681, 0.2254], ["B", 0.6669, 0.6723, 0.9365], ["B", 0.8026, 0.6655, 0.4112], ["B", 0.3962, 0.944, 0.2524], ["O", 0.034, 0.0726, 0.0317], ["B", 0.5086, 0.5333, 0.6917], ["O", 0.2464, 0.6676, 0.6239], ["B", 0.9212, 0.8359, 0.2261], ["B", 0.7017, 0.1166, 0.0572], ["O", 0.3333, 0.525, 0.5262], ["O", 0.8817, 0.814, 0.6045], ["Sr", 0.0253, 0.5591, 0.2098], ["O", 0.3163, 0.8952, 0.3042], ["O", 0.0049, 0.7769, 0.221], ["O", 0.2652, 0.8878, 0.8608], ["O", 0.4014, 0.6839, 0.4372], ["O", 0.194, 0.9972, 0.107], ["O", 0.9709, 0.5472, 0.0201], ["O", 0.143, 0.4622, 0.3432], ["O", 0.2387, 0.2601, 0.4645], ["O", 0.9802, 0.9468, 0.5014], ["O", 0.5081, 0.2968, 0.9485], ["Sr", 0.1196, 0.7802, 0.7326], ["B", 0.0812, 0.0506, 0.1236], ["O", 0.7253, 0.74, 0.6894], ["Sr", 0.1894, 0.0887, 0.9145], ["Sr", 0.5497, 0.9044, 0.044], ["Sr", 0.9071, 0.2881, 0.6163], ["O", 0.7873, 0.1598, 0.1051], ["O", 0.1044, 0.2832, 0.9431], ["Sr", 0.4654, 0.0779, 0.7236], ["Sr", 0.1325, 0.2594, 0.2789], ["O", 0.4469, 0.8798, 0.651], ["O", 0.5016, 0.4774, 0.7975], ["O", 0.6229, 0.2958, 0.4572], ["O", 0.588, 0.4866, 0.1589], ["O", 0.8742, 0.4556, 0.3086], ["O", 0.6498, 0.4333, 0.3289], ["O", 0.6084, 0.0843, 0.1031], ["O", 0.1325, 0.388, 0.1157], ["O", 0.7532, 0.7068, 0.4991], ["B", 0.5812, 0.8989, 0.3396], ["B", 0.7736, 0.786, 0.5922], ["O", 0.0562, 0.644, 0.8782], ["O", 0.5061, 0.9305, 0.2691], ["Sr", 0.8982, 0.2089, 0.9531], ["O", 0.7777, 0.2885, 0.3441], ["B", 0.4759, 0.3857, 0.7363], ["O", 0.5558, 0.0117, 0.8819], ["B", 0.7075, 0.2142, 0.725], ["B", 0.0058, 0.0559, 0.7572], ["B", 0.8689, 0.3403, 0.2973], ["B", 0.1206, 0.3374, 0.0284], ["O", 0.4906, 0.4219, 0.6328], ["O", 0.3609, 0.8125, 0.0186], ["O", 0.4953, 0.3459, 0.2587], ["O", 0.6205, 0.6818, 0.1831], ["O", 0.4232, 0.6113, 0.6741], ["B", 0.9967, 0.5798, 0.8036], ["Sr", 0.2034, 0.7913, 0.1645], ["O", 0.6259, 0.9702, 0.4109], ["B", 0.911, 0.0344, 0.4895], ["B", 0.6134, 0.2275, 0.548], ["Sr", 0.8604, 0.098, 0.2666]]}, "run_times": ["r²SCAN and HSE06 on the channel's crystal in our DFT code (4 atoms): 11 s on 16 vCPUs (Intel Xeon).", "melt, quench and vibrations of the glass with PET-MAD, 6 runs (122 atoms): 3,415 to 3,608 s each on 4 vCPUs (AMD EPYC).", "r²SCAN relaxation of the glass in our DFT code, 6 runs (122 atoms): 306 to 1,105 s each on 16 vCPUs (AMD EPYC, Intel Xeon).", "levels of the glass in our DFT code, once with HSE06 and twice with dielectric-dependent PBE0, 6 runs (122 atoms): 267 to 363 s each on 16 vCPUs (AMD EPYC).", "melt and quench of the insulator on the channel with PET-MAD, 10 runs (304 atoms): 1,252 to 2,907 s each on 16 vCPUs (AMD EPYC).", "r²SCAN relaxation of the stack in our DFT code, 10 runs (394 atoms): 636 to 1,874 s each on 16 vCPUs (Intel Xeon)."]}